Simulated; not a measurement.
{"formula": "Rh2S3", "space_group": "Pbcn", "property": "core-level binding energy in X-ray photoemission", "of": {"line": "S 2p3/2"}, "method": {"name": "HSE06 without the valence electrons' spin–orbit coupling, with a core electron taken out of one atom in a supercell of 40 atoms, and the valence electrons relaxed (ΔSCF)", "program": "dft", "known_error": "In our tests without moments, this calculation in HSE06 missed 25 measured lines of B to Ti by 0.45 eV on average, mostly on the low side."}, "notes": ["The hole leaves the supercell charged. The DFT code adds 0.12 eV for its periodic images, with the electrons' permittivity of 19.5 to 21.5 that it gives in r²SCAN.", "Counted from the valence band's top, an energy tells as much of that top as of the atom's charge, and a spectrum that is counted from the Fermi level would lie higher.", "The sites of S are numbered as the structure lists them, and a value without a site is the mean over its atoms.", "The energies are the calculation's own, with no measured line to set their scale. In the supercell, the DFT code's search for a lower state of the electrons was off. Satellites, vibrations and surfaces are left out."], "caution": "The crystal's structure or ground state is in some doubt; see the notes after the results.", "values": {"binding_energy_from_the_valence_band_top_eV": 161.39, "binding_energy_from_the_valence_band_top_by_site_eV": {"S1": 161.47, "S2": 161.36}, "counted_from": "the valence band's top"}, "structure": {"cell": {"a": 8.514, "b": 6.005, "c": 6.163}, "sites": [["Rh", "8d", 0.1064, 0.2487, 0.0327], ["S", "4c", 0, 0.548, 0.25], ["S", "8d", 0.1515, 0.1092, 0.3935]], "relaxed_in": "r²SCAN", "starting_structure": "a measured one from the Crystallography Open Database"}, "ground_state": {"method": "r²SCAN", "program": "dft", "energy_above_hull_meV_per_atom": 0, "magnetic_order": "none"}, "notes_on_the_results": {"notes": ["The same calculation in plain r²SCAN gives a mean of 163.65 eV. Part of that difference is the core's own, and alike in all of the element's crystals.", "The remaining notes are on the crystal's structure and ground state.", "In r²SCAN, a gap as narrow as this crystal's is often half the real one, or less."]}, "run_times": {"this_property": ["HSE06 single point (20 atoms, 32 k-points): 28 s on 16 vCPUs (AMD EPYC).", "r²SCAN DFPT permittivity and Born charges with their ground state (20 atoms, 96 k-points, 336-point k-mesh for the density and further k-points of its own for the field's response): 3.3 min on 16 vCPUs (AMD EPYC).", "pydefect, image-charge correction: 1 s on 4 vCPUs (Intel Xeon).", "HSE06 ΔSCF core-level binding energy from a ground state and a spin-polarised core-hole run, 2 runs (40 atoms, 16 k-points): 9.1 to 16 min each on 32 vCPUs (AMD EPYC).", "r²SCAN single point (20 atoms, 32 k-points): 5 s on 4 vCPUs (AMD EPYC).", "r²SCAN ΔSCF core-level binding energy from a ground state and a spin-polarised core-hole run, 2 runs (40 atoms, 16 k-points): 48 s each on 16 vCPUs (AMD EPYC).", "Together these used 15 vCPU-hours."]}}